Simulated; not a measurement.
{"formula": "Sr2IrPd3Sn4", "space_group": "P-4m2", "property": "a calculation that gave no result", "of": {"calculation": "a search for hops in a learned potential", "settings": {"ion": "Sn", "by": "vacancy"}}, "method": {"name": "a search for hops in a learned potential, for the crystal as relaxed in r²SCAN", "program": "UPET 0.3.1, and the DFT code"}, "structure": {"cell": {"a": 4.541, "c": 11.115}, "sites": [["Sr", "2g", 0, 0.5, 0.2455], ["Ir", "1a", 0, 0, 0], ["Pd", "1b", 0.5, 0.5, 0], ["Pd", "2g", 0, 0.5, 0.6357], ["Sn", "1c", 0.5, 0.5, 0.5], ["Sn", "1d", 0, 0, 0.5], ["Sn", "2g", 0, 0.5, 0.8766]], "relaxed_in": "r²SCAN", "starting_structure": "a calculated one from the Alexandria database"}, "ground_state": {"method": "r²SCAN", "program": "dft", "energy_above_hull_meV_per_atom": 18, "magnetic_order": "none"}, "notes_on_the_results": {"notes": ["No barrier is given for Sn by vacancies, since the lowest path that was found between Sn's own sites needs a hop of 3.21 Å, while Ir's lie 2.65 Å from them, so that a cycle of jumps through those, which isn't tried, may be lower. So DFT had no sound path to calculate. The search ran in the learned potential PET-MAD, in a supercell of 80 atoms that repeats every 12.8 Å, with the crystal's lattice held. The vacancy and its saddles were then relaxed again in a cell of 320 atoms (18.2 Å), whose energies are given. The vacancy is lowest at Sn2. It is 0.06 eV higher at Sn1 and 0.44 eV higher at Sn3. Energies are counted from the vacancy's lowest form. The vacancy's lowest hops are one from Sn2 to Sn1, of 3.21 Å along ⟨110⟩, with its saddle at 0.92 eV; one from Sn2 to Sn2, of 4.54 Å along a, at 2.82 eV; one from Sn1 to Sn3, of 4.76 Å in the bc plane, at 2.83 eV; one from Sn2 to Sn3, of 4.76 Å in the ac plane, at 2.93 eV; one from Sn1 to Sn1, of 4.54 Å along a, at 2.94 eV. Of 8 candidate hops, all were followed to a saddle. As the potential relaxes them, without DFT, the hops that it followed to a saddle cross the crystal in the ab plane at 0.92 eV, which fails a check and may be far off. That figure doesn't count as a value. Every barrier, place, length and energy here, but the perfect crystal's, comes from structures that the learned potential relaxed and DFT didn't. Within one search, any second potential only recalculates the energies, with no atom moved, and its figures aren't given here."]}, "run_times": {"this_calculation": ["The learned potential PET-MAD, relaxations and nudged elastic bands for a vacancy's hops, then single points of the smaller cell in PET-OMat (79 atoms, at least 8 paths, minima and saddles relaxed again with 319 atoms): 18 min on 16 vCPUs (AMD EPYC)."]}}